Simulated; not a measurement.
{"film": "Cu", "face": "Cu(111)", "precursor": "Cu(hfac)2", "co_reactants": ["H2"], "abbreviations": {"Hhfac": "hexafluoroacetylacetone (enol), C5H2O2F6", "hfac": "hexafluoroacetylacetonate, C5HO2F6"}, "about": "A calculated cycle of thermal atomic layer deposition (ALD), in growth on one face of the film itself, so it says nothing of nucleation on another material. Its values are calculated, and use a measurement only where they say so. The precursor and the process may never have been tried, and volatility wasn't calculated. * marks an adsorbed species, (g) a gas and (s) a solid. Formulas show which atoms are joined, and no multiple bonds.", "caveat": "In rev-vdW-DF2's tests of this slab with Cl, CO and an adatom, a finer k-mesh than the energies' moved an energy of adsorption by up to 0.02 eV (1.4%), a wider cell (where the site was the same) by 0.03 eV (2.2%), and more held layers by 0.04 eV (3.0%), where the percentages are of those energies' mean size.", "series": ["Thermal ALD on Cu(111) with H2, in which the metal's precursor changes", "Thermal ALD on Cu(111) from Cu(hfac)2, in which the co-reactant changes", "Thermal ALD from Cu(hfac)2 and H2, in which the film or its face changes"], "conditions": "Cu(hfac)2 at 10 Pa for 2 s, then H2 at 100 Pa for 10 s, each followed by 5 s in vacuum.", "method": {"slab": "The slab was cut from the crystal at rev-vdW-DF2's lattice (a = 3.608 Å), and is 6.2 Å thick, with its lowest 50% of atoms held.", "dft": "Plane-wave PAW DFT in our DFT code. Each adsorbed fragment and each step was calculated alone on a slab about 11 to 14 Å wide. Learned potentials proposed poses and paths, and rev-vdW-DF2 gave the structures and the adsorbates' harmonic vibrations. r²SCAN+rVV10, optB88-vdW and RPBE are single points on those. optB88-vdW is close kin to rev-vdW-DF2, so their agreement shows little. RPBE has no dispersion, and can leave a molecule unbound on those structures, which acts as a false barrier to its landing, so its kinetics means little for bulky precursors.", "network": "The steps were listed by rule: the loss of each ligand, the scissions of small fragments, chosen transfers of H and of ligands, and the ways to volatile products. A step outside that list may be faster. A metal complex or silane that any of our cycles doses is taken only in the pose in which it lands, even where a step makes it on the face. Some have a form that is lower by 0.2 to about 2 eV, so such a step can be far too slow. A larger ligand breaks down only by the one or two routes that a rough search with the learned potential PET-MAD found easiest, and takes H in one order. That choice matters: for one Ru precursor, adding other cycles' carbon fragments cut the growth 7 to 600 times, and the precursor's own deposition thousands of times.", "rates": "Harmonic transition-state theory, on the adsorbates' own modes less a saddle's lowest, with those under 50 cm⁻¹ raised to that, and ideal gases with their full entropy. There's no tunnelling, and equivalent paths count once. Diffusion and a molecule's landing in its adsorbed state are assumed to have no barrier. An atom joins or leaves a solid, with no barrier, as a bare adatom. On a flat face a lone one usually lies well above the solid, so the last ligand may leave more easily at a real step or island. A metal atom can also do so with one of the face's O, as at a kink, and in a further run with one halogen. Either can give etching, which may or may not be real. Where DFT's layers of a compound film's own elements, or of Al or Zn, gather into islands, atoms also pass straight between those and the solids, which can speed etching as well as growth, though a step's values are a lone adatom's. Other atoms first have to leave theirs.", "simulation": "Our own mean-field rate equations, with 15 sites a nm² and nothing fitted to measurements, ran from the clean face for up to 100 cycles. Residues can go on building up for thousands, so even a growth that isn't marked as still changing may later fall, or stop. By-products never return, one with a metal, Si or B but no C or H leaves no faster than its vapour pressure in that functional allows (where it isn't also a reactant, and the calculated solids and 100 Pa of O2 can make it up; RPBE's is often many powers of ten above the others', and can give false etching), and the face keeps its structure. In a cycle, residues stay on top and block the face, and a solid that their chemical potentials favour is only noted. The precursor was also run by itself, on the steps that all its cycles on this face share, and once more with its metal's carbides, nitrides, oxides and phosphides free to grow and one atomic layer of the film within reach. Any carbon of its own can also become graphite, with no barrier, in a third such run, and in no other. In those three its own O, and its N except on a nitride, are crowded as its other fragments are. No other solid has a surface of its own, so the model can miss the growth of an oxide that ends a real window. The cycles ended sooner only where they repeated exactly, or were very slow to integrate. Any others are marked as still changing if their deposit varied by over 5% plus 0.005 atoms a nm² in the last 30, unless they swing. A swing's mean can depend on the time steps. Bare foreign adatoms that are under 1e-20 a site name no solid, unless the face also holds islands of them, or bare carbon chains.", "crowding": "A fragment's binding weakens as in DFT's layers of it, or of one with the same two or more atoms other than H, and steeply beyond the densest, which a small cell can make too sharp for a large ligand. Any other, and NH3, is raised by the layer's spreading pressure times its van der Waals footprint, and if it's volatile by at most its binding. Any attraction in DFT's layers is left out, unless single atoms gather into islands. A gas with a calculated vapour pressure counts as volatile above 1e-4 Pa, a sharp switch that can itself start or stop the growth. Only this cycle's own layers lend their curves, so another cycle on this face may crowd the same fragment differently. A molecule that may lie on top of the layer takes almost no room, so one that evaporates slowly can pile up past a layer. A metal complex's saddle is raised as its reactants are, and any other by the mean of its two sides. There are no hydrogen bonds between unlike species, so NH3 and H2O are hindered too much. In 5678 of our rev-vdW-DF2 calculations of a fragment or a saddle in a layer of another, made after this rule was chosen, the mean rise was 0.52 eV, and 0.80 eV by this rule, whose mean error was 0.50 eV (77% of the rises' mean size). 40% of those layers were of O, CO, Cl or F, and 75% on pure metals. A full layer can jam, since a step's products need their whole size in it, which can give a false lack of growth. Growth can be very sensitive to those sizes: making one residue 7% smaller cut one cycle's a hundredfold, and giving fragments that differ only in H their own sizes, in place of one, moved some onsets by over 200 K, in several functionals alike. The model also assumes that H crowds only H, that bare metal atoms crowd only each other, that a co-reactant's own O, N, halogen, Si, B, Al or Zn species crowd only each other (but for O beside a halide or oxide precursor), and that all the rest crowd each other. In DFT's layers those groups do crowd each other. The assumption stands in for a real layer's defects and for reactions on top of it, so the groups' amounts can add up to more than a real face holds. One further run has a single group. Where a layer was calculated in two cells, and its lone fragment binds more strongly in the wider one than in the narrower, that gain is left out, as is any smaller repulsion."}, "checks_against_measurements": ["This model missed our pass mark against published processes (70% of each outcome right, and temperatures within 50 K, better than guessing their median and 75% in order). So did an earlier version, whose cases guided its changes. It ran at its own doses, on flat faces, and is fitted to no case, but wasn't built blind to any. Growth counted, self-limited or not, at any temperature that the paper tried, unless one foreign solid stayed favoured. The figures are rev-vdW-DF2's. Its new cases are too few for a pass. Of 6 processes that grew the metal, it grew it in 3, but all of those are just old cases with one more dose. In 6 that grew an oxide or a nitride, it grew no metal, but nothing else either. For 7 precursors, its temperatures of decomposition were a mean 219 K from the published ones (42% of the absolute temperature; +162 K with its sign), or 120 K (23%; +40 K) if their carbon can become graphite, against 85 K for guessing their median. Many of the published ones are only upper bounds, and one is disputed. On the old cases, which are no test of the changes, it grew the metal in 19 of the 24 that did (RPBE in 4, and rev-vdW-DF2 in 2 if every adsorbate crowds every other), and wrongly in 3 of the 11 that didn't. It was off by 78 K (16%; +58 K) in 18 lowest reported temperatures of growth, against 47 K for guessing, and by 267 K (50%; +255 K) in 8 of decomposition, or 126 K (24%; +37 K) with graphite, against 86 K. Temperatures outside 50 to 650 °C count as those ends, and without graphite 9 of the 15 precursors didn't decompose below 650 °C. Most of the processes that grew the metal burn the ligands of Ru, Rh or Ir, and none confirms the model's growth from a chloride, or of a silicide or an aluminide.", "The model also missed our pass mark on published processes for Co, Cu, Ni, Pt, W and four nitrides, with no silicide or aluminide among them. They were listed beforehand, but the model was then changed after runs on closely related cycles, and a few weren't calculated. In rev-vdW-DF2 it grew the metal in 13 of 15 that did (7 if every adsorbate crowds every other, and 4 in RPBE), though two of those were only a Cu precursor's own decomposition. The count stayed at 13 until more of nitrogen's steps were added, which made it 14, but that came after these results had been seen, so the gain is no test. It grew the metal in just 2 of 12 more that had been set aside as poorer tests. It grew a conducting nitride in 2 of 10 that did, and only from 450 °C. Of 28 that gave an oxide, another nitride or nothing, it wrongly grew the conductor in 11 (4 with that crowding), and nothing in 14. With O₂ or O₃ as the only co-reactant, all 12 processes of Co, Cu, Ni and W really gave oxides, but it gave the metal in 7. It was off by a mean 122 K (23% of the absolute temperature; +89 K with its sign) in 11 lowest reported temperatures of growth, most of all on the nitrides, against 79 K for guessing their median. In 11 temperatures of decomposition, many only bounds and none on Cu or Ni, it was off by 264 K (51%; +264 K), or 135 K (26%; +84 K) with graphite, against 66 K. Those figures count as 650 °C the 2 that didn't grow below that, and the 7 that didn't decompose (1 with graphite).", "Against the tabulated enthalpies of 26 whole reactions of 12 precursors (halides, carbonyls and RuO₄), for each molecule of precursor, the mean absolute error was 1.57 eV (47% of the mean size) in rev-vdW-DF2, 1.59 (47%) in r²SCAN+rVV10, 1.94 (57%) in optB88-vdW and 1.76 (52%) in RPBE. Every one was too far uphill in every method, so the methods' spread doesn't show this error. VASP repeated three of them in all but RPBE, and was a further 0.05 to 0.36 eV uphill (2% to 13% of the error). In rev-vdW-DF2, 93 differences between them of over 0.3 eV (5.1 on average) were 15% off, and 95% had the right sign. So rev-vdW-DF2 missed our pass mark (0.5 eV and 15%). For 3 that burn two precursors' ligands, the mean absolute error was 5.53 eV (8.9% of the mean size) in rev-vdW-DF2, 4.46 (7.1%) in r²SCAN+rVV10, 5.67 (9.1%) in optB88-vdW and 4.88 (7.8%) in RPBE. So rev-vdW-DF2 missed our pass mark (the same).", "Against 15 barriers of small molecules on Ru, Rh, Ir and NiAl, derived from measurements (three are those of functionals that match molecular beams, one of them RPBE), the mean absolute error was 0.41 eV (46% of the mean size) in rev-vdW-DF2, 0.50 (55%) in r²SCAN+rVV10, 0.35 (39%) in optB88-vdW and 0.16 (18%) in RPBE. On average rev-vdW-DF2 put the 7 from the gas 0.56 eV (77%) too low, the 5 splittings on the surface 0.29 eV (31%) too low and the 3 recombinations 0.28 eV (22%) too high. In rev-vdW-DF2, 29 differences between them of over 0.2 eV (0.87 on average) were 58% off, and 86% had the right sign. So rev-vdW-DF2 missed our pass mark (0.2 eV and 25%, with differences under 50% off and 85% right in sign). RPBE met it. Trends between faces are barely tested. No measured case had a halogen, a precursor or a large ligand, or was on Mo or a silicide.", "Against 9 binding energies of H, O and small molecules on Ru, Rh and Ir, derived from measurements, the mean absolute error was 0.33 eV (29% of the mean size) in rev-vdW-DF2, 0.49 (43%) in r²SCAN+rVV10, 0.33 (29%) in optB88-vdW and 0.29 (25%) in RPBE. In rev-vdW-DF2, all of them were too strong. RPBE's error is mostly that of NH₃ and two alkanes, which it binds too weakly or not at all. In rev-vdW-DF2, 7 differences between them of over 0.2 eV (0.61 on average) were 25% off, and 100% had the right sign. So rev-vdW-DF2 missed our pass mark (0.2 eV and 25%, with differences under 50% off and 85% right in sign). Trends between faces are barely tested. No measured case had a halogen, a precursor or a large ligand, or was on Mo or a compound."], "this_network": {"fragments": 72, "steps": {"with a saddle": 100, "with an estimated top": 1, "dropped, since a fragment of theirs falls apart by itself": 1}, "layers": 12}, "how_steps_are_given": "Each functional's list is the reaction energy and the barrier (electronic, in eV), and log10 of the rate constant per second at 200, 300 and 400 °C. All are for the bare face, and count from reactants that lie apart, so crowding changes them. A rate is the constant times each reactant's coverage, and a landing's is for one site at its dose's pressure. The bonds and the prefactor are rev-vdW-DF2's, and the prefactor goes with the electronic barrier at 300 °C. The lists of fastest steps rank only scissions, chosen transfers and desorption, and not additions or most other reverse steps, which may be faster.", "cycle": {"simulation": "rev-vdW-DF2's at 100 °C", "outcome": "self-limited growth", "its last cycle's balance for each Cu atom, to two figures, without traces but with side reactions, which an endless supply of gas can make huge": "Cu(hfac)2(g) + H2(g) → Cu(s) + 2 Hhfac(g)", "route": "One closed route along that cycle's net flows, for one unit of Cu. Others run beside it, so its net reaction needn't be the balance.", "net": {"reaction": "Cu(hfac)2(g) + H2(g) → Cu(s) + 2 Hhfac(g)", "electronic energy, and free energy at 200, 300 and 400 °C with each gas at 1 bar, in eV": {"rev-vdW-DF2": [-1.05, -1.18, -1.24, -1.29], "r²SCAN+rVV10": [-0.79, -0.92, -0.98, -1.03], "optB88-vdW": [-0.86, -0.99, -1.04, -1.09], "RPBE": [-0.99, -1.12, -1.18, -1.23]}, "agreement": "The functionals agree on the sign at 300 °C, where they differ by up to 0.26 eV, or 23% of its mean size.", "by_other_methods": {"about": "Enthalpy at 298 K, partly from measurement. The gases and the solid's free atoms are in each method, in Gaussians, with rev-vdW-DF2's vibrations. The atoms condense by their elements' measured enthalpies of sublimation (CRC Handbook, 2000), and a compound forms from its elements in rev-vdW-DF2. It has no spin–orbit coupling, whose lowering of a heavy atom would put deposition further downhill. No rate or simulation uses it. Against the tabulated enthalpies of 12 reductions of gaseous halides and oxides by H₂, the mean absolute error was 0.46 eV (20% of the mean size) in ωB97M-V, 0.55 (23%) in ωB97M(2) and 0.35 (15%) in CCSD(T). So ωB97M-V missed our pass mark (0.5 eV and 15%). On the 26 reactions by which the slabs' methods were checked, the mean absolute error was 0.72 eV (21% of the mean size) in ωB97M-V, 0.85 (25%) in ωB97M(2) and 0.32 (9.4%) in CCSD(T). On the 3 that burn ligands, the mean absolute error was 1.68 eV (2.7% of the mean size) in ωB97M-V, 1.68 (2.7%) in ωB97M(2) and 0.32 (2.1%) in CCSD(T) (on the 1 that gave a value). No scored case had Rh or Ir.", "enthalpy_at_25_°C_eV": {"ωB97M-V": -0.68, "ωB97M(2)": -0.76}}}, "doses": [{"dose": "Cu(hfac)2", "sum": "Cu(hfac)2(g) → Cu(s) + 2 hfac*", "steps": [{"step": "Cu(hfac)2(g) → Cu(hfac)2*", "rev-vdW-DF2": [-1.65, 0.0, 3.6, 3.5, 3.5], "r²SCAN+rVV10": [-2.08, 0.0, 3.6, 3.5, 3.5], "optB88-vdW": [-2.04, 0.0, 3.6, 3.5, 3.5], "RPBE": [0.42, 0.42, -5.9, -4.9, -4.2]}, {"step": "Cu(hfac)2* → Cu(hfac)* + hfac*", "rev-vdW-DF2": [0.04, 0.1, 11.5, 11.7, 11.9], "r²SCAN+rVV10": [-0.01, 0.11, 11.4, 11.6, 11.8], "optB88-vdW": [0.16, 0.16, 11.6, 11.8, 11.9], "RPBE": [-0.17, 0.04, 12.1, 12.2, 12.3], "bonds_at_the_saddle": "Cu–O 2.46 Å", "log10_prefactor": 12.6}, {"step": "Cu(hfac)* → Cu* + hfac*", "rev-vdW-DF2": [0.62, 0.69, 5.7, 7.0, 7.9], "r²SCAN+rVV10": [0.56, 0.67, 5.9, 7.1, 8.0], "optB88-vdW": [0.59, 0.63, 6.4, 7.5, 8.3], "RPBE": [1.07, 1.07, 1.6, 3.6, 5.0], "bonds_at_the_saddle": "Cu–O 3.89 Å", "log10_prefactor": 13.0}, {"step": "Cu* → Cu(s)", "reaction_energy_eV": {"rev-vdW-DF2": -0.81, "r²SCAN+rVV10": -0.97, "optB88-vdW": -0.76, "RPBE": -0.7}}]}, {"dose": "H2", "sum": "2 hfac* + H2(g) → 2 Hhfac(g)", "steps": [{"step": "H2(g) → H2*", "rev-vdW-DF2": [-0.04, 0.0, 5.8, 5.7, 5.7], "r²SCAN+rVV10": [-0.05, 0.0, 5.8, 5.7, 5.7], "optB88-vdW": [-0.05, 0.0, 5.8, 5.7, 5.7], "RPBE": [0.02, 0.02, 5.8, 5.7, 5.7]}, {"step": "H2* → 2 H*", "rev-vdW-DF2": [-0.37, 0.55, 4.8, 5.6, 6.2], "r²SCAN+rVV10": [-0.67, 0.33, 7.1, 7.5, 7.7], "optB88-vdW": [-0.27, 0.67, 3.5, 4.6, 5.3], "RPBE": [-0.19, 0.75, 2.7, 3.9, 4.7], "bonds_at_the_saddle": "H–H 1.00 Å", "log10_prefactor": 10.4}, {"step": "hfac* + H* → Hhfac*", "times": "2", "rev-vdW-DF2": [0.1, 0.88, 4.4, 6.0, 7.1], "r²SCAN+rVV10": [0.54, 1.17, 1.4, 3.5, 5.0], "optB88-vdW": [0.1, 0.91, 4.1, 5.8, 6.9], "RPBE": [-0.38, 0.68, 6.5, 7.8, 8.6], "bonds_at_the_saddle": "O–H 1.37 Å", "log10_prefactor": 13.7}, {"step": "Hhfac* → Hhfac(g)", "times": "2", "rev-vdW-DF2": [0.47, 0.47, 12.9, 13.1, 13.1], "r²SCAN+rVV10": [0.67, 0.67, 10.7, 11.8, 12.5], "optB88-vdW": [0.66, 0.66, 10.8, 11.9, 12.6], "RPBE": [-0.35, 0.0, 13.0, 13.1, 13.1], "log10_prefactor": 17.2}]}]}, "competing_reactions": {"fastest_steps_of_each_reactant_and_ligand": {"Cu(hfac)2*": [{"step": "Cu(hfac)2* → Cu(hfac)* + hfac*", "values": "as above"}, {"step": "Cu(hfac)2* + H* → Cu(hfac)* + Hhfac*", "rev-vdW-DF2": [0.15, 5.1, 6.6, 7.7], "r²SCAN+rVV10": [0.53, 1.07, 2.7, 4.6, 6.0], "optB88-vdW": [0.25, 0.87, 4.8, 6.3, 7.4], "RPBE": [-0.54, 0.67, 6.9, 8.1, 8.9], "bonds_at_the_saddle": "Cu–O 2.40 Å, O–H 1.35 Å", "log10_prefactor": 14.0}, {"step": "Cu(hfac)2* → Cu(CF3C(O)CC(CF3)O)(hfac)* + H*", "rev-vdW-DF2": [0.36, 1.22, 1.7, 3.6, 5.0], "r²SCAN+rVV10": [0.08, 1.09, 3.0, 4.7, 5.9], "optB88-vdW": [0.46, 1.32, 0.6, 2.7, 4.2], "RPBE": [0.94, 1.64, -2.8, -0.1, 1.8], "bonds_at_the_saddle": "C–H 1.66 Å", "log10_prefactor": 14.3}, {"step": "Cu(hfac)2* → Cu(hfac)2(g)", "rev-vdW-DF2": [1.65, 1.65, 0.3, 3.3, 5.3], "r²SCAN+rVV10": [2.08, 2.08, -4.2, -0.5, 2.1], "optB88-vdW": [2.04, 2.04, -3.8, -0.1, 2.4], "RPBE": [-0.42, 0.0, 13.0, 13.1, 13.1], "log10_prefactor": 17.8}], "H2*": [{"step": "H2* → H2(g)", "rev-vdW-DF2": [0.04, 0.04, 11.2, 11.1, 11.0], "r²SCAN+rVV10": [0.05, 0.05, 11.1, 11.1, 11.0], "optB88-vdW": [0.05, 0.05, 11.1, 11.0, 11.0], "RPBE": [-0.02, 0.0, 11.9, 11.6, 11.5], "log10_prefactor": 11.4}, {"step": "H2* → 2 H*", "values": "as above"}], "hfac*": [{"step": "hfac* → CF2C(O)CHC(CF3)O* + F*", "rev-vdW-DF2": [0.14, 0.92, 3.3, 4.9, 6.0], "r²SCAN+rVV10": [-0.16, 0.85, 4.0, 5.5, 6.5], "optB88-vdW": [0.12, 0.87, 3.8, 5.3, 6.4], "RPBE": [0.69, 1.33, -1.2, 1.2, 2.9], "bonds_at_the_saddle": "C–F 1.93 Å", "log10_prefactor": 13.0}, {"step": "hfac* → CF3C(O)CC(CF3)O* + H*", "rev-vdW-DF2": [0.37, 1.15, 1.7, 3.6, 4.9], "r²SCAN+rVV10": [0.22, 1.15, 1.8, 3.6, 4.9], "optB88-vdW": [0.46, 1.26, 0.6, 2.6, 4.1], "RPBE": [0.62, 1.3, 0.2, 2.3, 3.8], "bonds_at_the_saddle": "C–H 1.70 Å", "log10_prefactor": 13.7}]}, "the_precursor_alone": {"about": "One dose and purge of the precursor on the clean face at 400 °C, in rev-vdW-DF2's simulation.", "gases_given_off_less_taken_up_per_nm2": {"Cu(hfac)2(g)": -2.0, "HF(g)": 1.2, "Hhfac(g)": 1.1, "C2H2(g)": 0.13, "H2(g)": 0.056, "C2H4(g)": 0.018}, "left_on_each_nm2": {"CF3C(O)CC(CF3)O*": 2.5, "F*": 0.67, "CCO*": 0.62}, "one_of_its_routes": "Cu(hfac)2(g) → Cu(s) + Hhfac(g) + CF3C(O)CC(CF3)O*", "steps": [{"step": "Cu(hfac)2(g) → Cu(hfac)2*", "values": "as above"}, {"step": "Cu(hfac)2* → Cu(hfac)* + hfac*", "values": "as above"}, {"step": "Cu(hfac)* → Cu* + hfac*", "values": "as above"}, {"step": "hfac* → CF3C(O)CC(CF3)O* + H*", "values": "as above"}, {"step": "hfac* + H* → Hhfac*", "values": "as above"}, {"step": "Hhfac* → Hhfac(g)", "values": "as above"}, {"step": "Cu* → Cu(s)", "values": "as above"}]}, "by_thermodynamics": {"about": "Each reactant's most favourable overall reaction by itself or with the film, whatever its rate, among the calculated solids and this network's gases, by rev-vdW-DF2's free energy at 300 °C.", "Cu(hfac)2": {"reaction": "4 Cu(s) + Cu(hfac)2(g) → 5 CuF2(s) + 8 C(s) + 2 CO2(g) + 2 HF(g)", "electronic energy, and free energy at 200, 300 and 400 °C with each gas at 1 bar, in eV": {"rev-vdW-DF2": [-5.39, -7.35, -7.71, -8.06], "r²SCAN+rVV10": [-7.94, -9.89, -10.25, -10.61], "optB88-vdW": [-6.79, -8.75, -9.11, -9.46], "RPBE": [-3.96, -5.91, -6.27, -6.63]}, "agreement": "The functionals agree on the sign at 300 °C, where they differ by up to 3.98 eV, or 48% of its mean size."}, "H2": "none"}, "decomposition_in_the_gas": {"method": "Single points in Gaussian bases in our DFT code, on PBE0-D3(BJ) structures, for the single steps that a search with the learned potential OrbMol-v2 found likeliest. Saddles have transition-state theory's rates, and bonds that break without one a ceiling, from rejoining at every collision. The rates are for 10 Pa of the vapour in 100 Pa of N2, and are forward ones alone, so less is lost where the products rejoin. Surfaces, chains and routes of several steps aren't counted, and can be far faster. Against 5 measured rates of silanes' and aluminium alkyls' eliminations at high pressure, the rates were off by a mean factor of 18.1 in ωB97M-V, 19.8 in PBE0-D3(BJ) and 86.0 in r²SCAN-D4. As free-energy barriers, in ωB97M-V, 8 differences between them of over 0.2 eV (0.68 on average) were 29% off, and 100% had the right sign. So ωB97M-V missed our pass mark (tenfold, with differences under 50% off and 85% right in sign). No transition metal's rate was checked, nor the slowing at low pressure. These rates aren't in the simulation.", "Cu(hfac)2": {"fastest_at_400_°C": "Cu(hfac)2 → Cu(hfac) + hfac", "log10 of a ceiling on the calculated channels' forward rate per second at 200, 300 and 400 °C": {"ωB97M-V": [-12.0, -6.1, -2.0], "PBE0-D3(BJ)": [-12.3, -6.5, -2.4], "r²SCAN-D4": [-9.9, -5.6, -2.3], "ωB97M(2)": [-8.6, -3.4, 0.3]}}, "H2": {"fastest_at_400_°C": "H2 → 2 H", "log10 of a ceiling on the calculated channels' forward rate per second at 200, 300 and 400 °C": {"ωB97M-V": [-39.8, -31.6, -25.8], "PBE0-D3(BJ)": [-38.0, -30.1, -24.5], "r²SCAN-D4": [-39.4, -31.3, -25.6], "ωB97M(2)": [-39.8, -31.6, -25.8], "CCSD(T)": [-40.2, -31.9, -26.1]}}}}, "simulated_growth": {"about": "Simulated every 25 °C. Growth is the metal's atoms a nm² in the last cycle, and counts from 0.15. It's unlimited, as in chemical vapour deposition, if it's over 30 or if a dose of the precursor by itself still deposits over a quarter as much after 200 to 1,900 s of it, on the shared steps, which lack any traps or routes that this cycle's add. That deposit may then still be changing, by tenfold or more. What one reactant deposits otherwise is named at about that share, and etching is a net loss of the metal. Such rates assume an endless supply of gas. Self-limited growth needn't be saturated, since the cycle may clear the residues that stop a reactant by itself. A window is where growth is self-limited, the metal's share of the deposit is within 9 at.% of the film's, the precursor doesn't go on depositing with its residues, and no foreign solid is named. One is named only if it's favoured at the end of every dose (in unlimited growth, of the precursor's), among the elements and the incomplete set of compounds, nearly all binary, that were calculated. The face also has to hold over one atom a nm² of each of its foreign elements, even if only in whole ligands, so a solid may be favoured within a window too. Of several, the one that gains most for each of its atoms is named, though another may be more stable. Wherever growth passed those tests as self-limited, up to five cycles were also run with the precursor's dose 100 times as long, and likewise with that of any co-reactant with Al or Zn. The precursor's part of a deposit is its metal, and that co-reactant's is all the rest. Unless that part was then under 4.5 atoms a nm², or under 7.5 times the usual growth, whole runs followed with the dose 10 and 100 times as long, and one that swings gives its mean. A rise from one length to the next is steep if each usual dose's length adds over 0.15 atoms a nm², and over a quarter of the usual growth. Growth doesn't count as self-limited where that part passes 45 atoms a nm² (80 for the precursor on a metal, with a co-reactant of Si or B, or with one of Al or Zn where the precursor alone deposits under 0.15) with or after a steep rise, even if it then levels off. Where the hundredfold dose gave under 45, but over 13.5 and over 22.5 times the usual growth, a dose 1,000 times as long was run too, which counts only if its own rise is steep. All those runs start from the clean face, which a longer dose can poison sooner, so a rise can be missed. The amounts are given up to 400 °C, and not for the further runs. All four functionals put every checked deposition from a halide, a carbonyl or RuO4 too far uphill, by about half of its enthalpy's mean size, so a lack of growth, or etching, may be false even where they agree.", "doubt": "As the precursor lands, a ligand already lets go of much of its hold on the metal, so its binding includes that, and its first barriers aren't those of the whole molecule. Whether a search finds such a form is partly chance, and can make similar precursors' binding differ by over 2 eV. The precursor's carbon has no sink in the model's main runs, so any that stays shuts the face, and limits the growth by assumption. A lack of deposition by the precursor alone, or a window's upper end, is therefore no sign that it's stable. In the other limit, if its carbon can also become graphite with no barrier, which may be too easy, the precursor alone still stops up to 650 °C in rev-vdW-DF2. Other residues, or fragments that don't reach bare C, can still shut the face, so that is no sign of stability either. ", "rev-vdW-DF2": {"outcomes": {"50 to 100 °C": "self-limited growth", "125 to 375 °C": "self-limited growth, with solid C favoured", "400 to 650 °C": "self-limited growth"}, "°C": [100, 150, 200, 250, 300, 350, 400], "Cu in a cycle": [1.2, 0.75, 1.2, 1.4, 1.4], "Cu from the precursor alone, with no sink for its carbon": [0, 0, 0, 0, 0, 0, 0], "Cu from the precursor alone, if its residues can form solids, and its carbon graphite, with no barrier": [0, 0, 0, 0, 0, 0, 0], "still_changing_in_the_last_cycle": "125 to 225 °C", "C left in broken ligands by its first dose": [3.1, 10, 14, 14, 14, 14, 14]}, "r²SCAN+rVV10": {"outcomes": {"50 to 75 °C": "no growth of Cu", "100 to 275 °C": "self-limited growth", "300 to 325 °C": "self-limited growth, with solid C favoured", "350 to 650 °C": "self-limited growth"}, "°C": [100, 150, 200, 250, 300, 350, 400], "Cu in a cycle": [0.19, 0.48, 1.1, 1.4, 1.1, 0.96, 0.91], "Cu from the precursor alone, with no sink for its carbon": [0, 0, 0, 0, 0, 0, 0], "Cu from the precursor alone, if its residues can form solids, and its carbon graphite, with no barrier": [0, 0, 0, 0, 0, 0, 0], "C left in broken ligands by its first dose": [3.9, 11, 14, 14, 12, 11, 10], "at_75_°C_where_the_cycles_give_no_growth": {"left_on_each_nm2": {"hfac*": 2.4, "H*": 1.6, "F*": 0.92, "CF3C(O)CC(CF3)O*": 0.07}, "most_limiting_step": "hfac* + H* → Hhfac*, in the dose and purge of H2. Its barrier on the bare face is 1.17 eV. Made ten times faster both ways, it raises the growth a few cycles later from 0.056 to 0.25, the most of 5 tried that pile up no residue. Over the last 20 of 200 more cycles the mean growth is 0.25 with that haste, and 0.057 without."}}, "optB88-vdW": {"outcomes": {"50 to 100 °C": "no growth of Cu", "125 to 150 °C": "self-limited growth, with solid C favoured", "175 to 275 °C": "no growth of Cu, with solid C favoured", "300 to 425 °C": "self-limited growth, with solid C favoured", "450 to 650 °C": "self-limited growth"}, "°C": [100, 150, 200, 250, 300, 350, 400], "Cu in a cycle": [0.063, 0.4, 0.017, 0.059, 0.2, 0.56, 1.2], "Cu from the precursor alone, with no sink for its carbon": [0, 0, 0, 0, 0, 0, 0], "Cu from the precursor alone, if its residues can form solids, and its carbon graphite, with no barrier": [0, 0, 0, 0, 0, 0, 0], "still_changing_in_the_last_cycle": "175 °C", "earlier_cycles_that_did_grow_where_the_last_doesn't,_if_ten_or_more": {"175 °C": 51, "200 °C": 26, "225 °C": 20, "250 °C": 18, "275 °C": 18}, "C left in broken ligands by its first dose": [0.4, 4.8, 12, 14, 14, 14, 13], "at_100_°C_where_the_cycles_give_no_growth": {"left_on_each_nm2": {"hfac*": 2.2, "F*": 0.59, "CCO*": 0.24, "CF3C(O)CC(CF3)O*": 0.22}, "most_limiting_step": "H2* → 2 H*, in the dose and purge of H2. Its barrier on the bare face is 0.67 eV. Made ten times faster both ways, it raises the growth a few cycles later from 0.063 to 0.47, the most of 3 tried that pile up no residue. Over the last 20 of 200 more cycles the mean growth is 0.42 with that haste, and 0.063 without."}}, "RPBE": {"outcomes": {"50 to 650 °C": "no growth of Cu"}, "°C": [100, 150, 200, 250, 300, 350, 400], "Cu in a cycle": [0, 0, 0, 0, 0, 0, 0], "Cu from the precursor alone, with no sink for its carbon": [0, 0, 0, 0, 0, 0, 0], "Cu from the precursor alone, if its residues can form solids, and its carbon graphite, with no barrier": [0, 0, 0, 0, 0, 0, 0], "C left in broken ligands by its first dose": [0, 0, 0, 0, 0, 0, 0], "at_400_°C_where_the_cycles_give_no_growth": {"left_on_each_nm2": {}, "most_limiting_step": "hfac* → CF3C(O)CC(CF3)O* + H*, in the dose and purge of Cu(hfac)2. Its barrier on the bare face is 1.30 eV. Made ten times faster both ways, it raises the growth a few cycles later from 5.2e-05 to 0.0002, the most of 34 tried that pile up no residue. Over the last 20 of 200 more cycles the mean growth is 0.00019 with that haste, and 5.2e-05 without."}}, "rev-vdW-DF2, if every adsorbate crowds every other": {"50 to 75 °C": "no growth of Cu", "100 °C": "self-limited growth", "125 to 375 °C": "self-limited growth, with solid C favoured", "400 to 650 °C": "self-limited growth"}}, "one_simulated_cycle": {"about": "Cycle 100 of rev-vdW-DF2's simulation at 100 °C, on each nm². Only the largest amounts are given.", "doses": [{"dose": "Cu(hfac)2", "gases_given_off_less_taken_up": {"Cu(hfac)2(g)": -1.2, "Hhfac(g)": 0.46}, "left_after_its_purge": {"hfac*": 1.4, "CCO*": 1.4, "F*": 0.59, "CF3C(O)CC(CF3)O*": 0.46}}, {"dose": "H2", "gases_given_off_less_taken_up": {"Hhfac(g)": 1.9, "H2(g)": -1.2, "HF(g)": 0.034}, "left_after_its_purge": {"CCO*": 1.4, "F*": 0.59}}], "atoms_still_piling_up_in_each_cycle": {"C": 0.018, "O": 0.009}}, "simulated_window_up_to_400_°C": {"rev-vdW-DF2": "50 to 100 and 400 °C", "r²SCAN+rVV10": "100 to 275 and 350 to 400 °C", "optB88-vdW": "none", "RPBE": "none", "agreement": "The functionals disagree on whether there is one.", "rev-vdW-DF2, if every adsorbate crowds every other": "100 and 400 °C", "what the precursor's own deposition leaves of each window if its carbon can also become graphite with no barrier": {"rev-vdW-DF2": "50 to 100 and 400 °C", "r²SCAN+rVV10": "100 to 275 and 350 to 400 °C"}, "caveat": "Within rev-vdW-DF2's window, a long dose of the precursor by itself favours solid C. It might go on decomposing on that solid, which the model can't show, so a real window may end far lower.", "self-limited growth, without the window's other conditions": {"rev-vdW-DF2": "50 to 400 °C", "r²SCAN+rVV10": "100 to 400 °C", "optB88-vdW": "125 to 150 and 300 to 400 °C", "RPBE": "none"}}}